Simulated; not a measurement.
{"title": "Diffusion of Ge through θ-TaN, by N vacancies", "series": ["Ge in conducting nitrides, on a non-metal's site", "Guests in θ-TaN, on the N site"], "method": "Plane-wave PAW DFT in our DFT code, in a neutral periodic cell of the ideal crystal, of fixed size, at 0 K, with no zero-point energy or spin–orbit coupling. The learned potential PET-OMat-S 1.0 proposed starting structures, and gives none of the values. r²SCAN relaxed them with quicker settings: a 2×2×2 k-mesh, a smearing of 0.2 eV, coarser grids, larger cores for a host's late metals, and plane waves that fade out around 390 eV. r²SCAN's energies are single points at those structures, on a 6×6×6 mesh (interpolated from a coarser one) with that cutoff at 510 eV and a search for lower electronic and magnetic states, and are extrapolated from a smearing of 0.1 eV to none. PBEsol, RPBE and optB86b-vdW gave single points on the coarse mesh, with spin only where r²SCAN has moments and with those structures stretched to each one's own lattice, and take r²SCAN's correction for the mesh. Tantalum has 13 valence electrons.", "search": "The potential found 6 forms and tried 27 paths between them. r²SCAN then made 6 relaxations, screened the saddles that could matter by single points, and made 7 climbing-image elastic bands, from bent starts. No saddle's vibrations were calculated. The search allows one vacancy, within 5.2 Å of the guest, and at most one host atom on a wrong site, so it leaves out clusters of vacancies. This is diffusion through the perfect lattice, while in a real film grain boundaries are often much faster.", "definitions": "The migration barrier is the highest saddle of the lowest path found on which the guest can travel without end, over the defect's lowest form. The pair has to travel as a whole, so the vacancy must also get round the guest, or leave it and come back. A binding energy is positive where the two attract. The activation energies are the highest saddle over the lone guest on its site, with and without the cost of making the vacancy, and hold at low temperature while few guests are paired. But where a vacancy costs less than the binding energy, most guests on these sites are paired in equilibrium, so the one with equilibrium vacancies counts from the pair, and equals the migration barrier. Clusters aren't allowed for. A guest that prefers another sort of site has to pay that difference too. A removed host atom goes to a reservoir at either of two limits. Each is where the host meets that pure element (body-centred cubic Ta; N₂ gas) or, if that comes first, where the other element's vacancies cost nothing. Each method has its own limits, which are named as in r²SCAN. These are outer bounds, which ignore antisites, the host's other compounds and any that the guest would form. A relaxation volume is by how much the defect would swell the crystal at a fixed shape (which the bulk modulus also assumes), and directions are on the conventional cell's three axes.", "known_errors": "Against measurements, the main method's activation energies with equilibrium vacancies, taken at a pure element's chemical potential or midway between the two and not at these records' narrower limits, were 51% off on average (2.25 eV, and at worst 101% too high, for Mo in MoSi₂) for 10 cases in TiC, ZrC, NbC, NiAl, MoSi₂, TiSi₂, CoSi₂ and TiN, and 9 were too high. That misses our mark for the values. The other functionals erred alike. The cell's size and the search's limits explain a part. The rest, which wasn't tested, is probably that real samples are off stoichiometry, and diffuse by clusters of defects or along boundaries. So diffusion in a real film may be many decades faster. The barrier wasn't checked apart from the other terms. In tests, a final mesh 1.6 times as dense moved 9 barriers by 0.01 eV on average (0.4% of their size, and 0.03 eV at most), and 21 vacancies' formation energies by 0.03 eV on average (1.4% of their size, and 0.13 eV at most). Cells of twice the size moved 14 barriers by 0.09 eV on average (3.0% of their size, and 0.39 eV at most), and 12 vacancies' formation energies by 0.07 eV on average (2.3% of their size, and 0.29 eV at most). VASP in our DFT code's place moved 7 barriers by 0.01 eV on average (0.3% of their size, and 0.02 eV at most), and 4 vacancies' formation energies by 0.01 eV on average (0.3% of their size, and 0.02 eV at most). The search can miss a lower path or form. Of 53 routes that a test searched again, twice as hard and with other potentials, 4 ended with a saddle or a resting form over 0.1 eV lower, and 2 with one that much higher, by up to 23% of the barrier. Binding energies are less sure in proportion. The denser mesh moved 7 of them by 0.03 eV on average (9% of their size, and 0.06 eV at most), and the larger cells moved 10 by 0.04 eV (10%, and 0.14 eV at most).", "doubts": ["Some of these results are doubtful; see the notes after them."], "host": {"name": "θ-TaN", "structure": "WC type", "space_group": "P-6m2 (187)", "r²SCAN lattice constants, Å": [2.936, 2.936, 2.885], "r²SCAN bulk modulus, GPa": 357, "supercell": "128 sites, at least 11.54 Å from their images", "formation energy, eV per atom": {"r²SCAN": -1.33, "PBEsol": -1.33, "RPBE": -0.94, "optB86b-vdW": -1.33}, "r²SCAN mean Bader charges, e": {"Ta": 1.66, "N": -1.66}, "r²SCAN chemical potentials, in eV from the pure elements'": {"Ta-rich": {"Ta": 0.0, "N": -2.65}, "N-rich": {"Ta": -2.65, "N": 0.0}}}, "values": {"migration barrier, eV": {"r²SCAN": 4.79, "PBEsol": 4.27, "RPBE": 4.18, "optB86b-vdW": 4.3}, "vacancy's formation energy, eV": {"against pure N": {"r²SCAN": 5.17, "PBEsol": 5.04, "RPBE": 4.18, "optB86b-vdW": 5.05}, "Ta-rich": {"r²SCAN": 2.52, "PBEsol": 2.37, "RPBE": 2.29, "optB86b-vdW": 2.38}, "N-rich": {"r²SCAN": 5.17, "PBEsol": 5.04, "RPBE": 4.18, "optB86b-vdW": 5.05}}, "activation energy with equilibrium vacancies, eV": {"Ta-rich": {"r²SCAN": 6.71, "PBEsol": 6.16, "RPBE": 5.98, "optB86b-vdW": 6.19}, "N-rich": {"r²SCAN": 9.36, "PBEsol": 8.83, "RPBE": 7.87, "optB86b-vdW": 8.85}}, "binding energy of the lowest pair, eV": {"r²SCAN": 0.6, "PBEsol": 0.49, "RPBE": 0.49, "optB86b-vdW": 0.5}, "activation energy at a fixed concentration of vacancies, eV": {"r²SCAN": 4.19, "PBEsol": 3.78, "RPBE": 3.69, "optB86b-vdW": 3.8}, "r²SCAN binding energy of a pair 5.09 Å apart, partly with the quicker settings, eV": 0.33, "the path's highest hop that moves the guest": {"in which": "the guest moves 2.82 Å", "its top over the lowest pair, eV": {"r²SCAN": 3.81, "PBEsol": 3.56, "RPBE": 3.48, "optB86b-vdW": 3.55}}, "directions": "That barrier is for travel within the (0 0 1) plane or any equivalent. A vacancy that goes further than 5.2 Å from the guest wasn't tried, and might open more directions at that barrier.", "migration barrier in all three dimensions (an upper bound), eV": {"r²SCAN": 7.67, "PBEsol": 7.44, "RPBE": 7.19, "optB86b-vdW": 7.38}, "agreement": "r²SCAN, PBEsol, RPBE and optB86b-vdW put the migration barrier from 4.18 to 4.79 eV, a spread of 13% of r²SCAN's value."}, "rates": {"about": "Each is log₁₀ of a rate in s⁻¹, as ν exp(−E/kT) with that functional's energy. ν is 14 THz, the frequency in a sine-shaped well of the limiting hop's r²SCAN height, length and mass. That leaves out the entropy and the number of equivalent hops, which can add two or more decades, and an error of 0.1 eV is 0.75 decades at 400 °C.", "one pair's passages over the highest saddle": {"100 °C": {"r²SCAN": -51.5, "PBEsol": -44.6, "RPBE": -43.3, "optB86b-vdW": -45.0}, "400 °C": {"r²SCAN": -22.7, "PBEsol": -18.9, "RPBE": -18.2, "optB86b-vdW": -19.1}, "800 °C": {"r²SCAN": -9.3, "PBEsol": -6.9, "RPBE": -6.5, "optB86b-vdW": -7.1}}}, "the lowest form, in r²SCAN": {"form": "The guest is on a site of N, 0.06 Å from its centre. Empty site: N (2.9 Å from the guest).", "guest's nearest atoms' distances, Å": {"Ta": [2.35, 2.35, 2.37, 2.37, 2.38, 2.38], "N": [2.94, 2.95, 2.95, 2.96, 2.99, 3.01, 3.03]}, "guest's Bader charge, e": -1.05, "guest's Bader volume, Å³": 14.3, "guest's moment, μB": 0.0, "relaxation volume, Å³": 13.6, "atoms around the guest (x y z from it, Å)": "Ta -0.03 -1.76 1.56; Ta -0.03 -1.76 -1.56; Ta 1.54 0.95 1.52; Ta 1.54 0.95 -1.52; Ta -1.57 0.95 1.51; Ta -1.57 0.95 -1.51; N -1.49 -2.53 0.00; N -0.02 0.05 2.94; N -0.02 0.05 -2.95; N 2.96 0.06 0.00; N -2.99 0.07 0.00; N 1.48 2.62 0.00; N -1.52 2.62 0.00"}, "the highest saddle, in r²SCAN": {"on a hop in which": "an atom of N moves 2.9 Å", "that atom's nearest atoms' distances, Å": {"Ta": [2.04, 2.05, 2.24, 2.25, 2.44, 2.45], "N": [2.24]}, "guest's nearest atoms' distances, Å": {"Ta": [2.34, 2.34, 2.36, 2.36, 2.38, 2.38], "N": [2.94, 2.95, 2.95, 2.95, 3.0, 3.0, 3.01]}, "guest's Bader charge, e": -1.06, "guest's Bader volume, Å³": 14.3, "guest's moment, μB": 0.0, "relaxation volume, Å³": 15.8, "atoms around the guest (x y z from it, Å)": "Ta -1.49 0.93 1.55; Ta -1.49 0.93 -1.55; Ta 0.07 -1.80 -1.52; Ta 0.07 -1.80 1.53; Ta 1.60 0.90 1.51; Ta 1.60 0.90 -1.51; N -1.41 -2.58 0.00; N -1.44 2.58 0.00; N 0.07 0.00 -2.95; N 0.07 0.00 2.95; N 1.55 2.57 0.00; N 1.54 -2.58 0.00; N 3.01 0.03 0.00"}, "path": {"about": "Energies here are r²SCAN's with the quicker settings, over form A, which is the lowest with the final ones. These hops can be repeated without end, and each round advances the guest by 2.54 Å along [1 2 0] on average.", "forms": {"A": {"energy, eV": 0.0, "form": "The guest is on a site of N, 0.06 Å from its centre. Empty site: N (2.9 Å from the guest)."}, "B": {"energy, eV": 0.34, "form": "The guest is on a site of N, 0.0 Å from its centre. Empty site: N (5.1 Å from the guest)."}, "C": {"energy, eV": 0.27, "form": "The guest is on a site of N, 0.01 Å from its centre. Empty site: N (5.1 Å from the guest)."}}, "hops": [{"from": "A", "to": "B", "in which": "an atom of N moves 2.9 Å", "top, eV": 4.68}, {"from": "B", "to": "A", "in which": "an atom of N moves 2.9 Å", "top, eV": 4.68}, {"from": "A", "to": "C", "in which": "an atom of N moves 2.88 Å", "top, eV": 4.45}, {"from": "C", "to": "A", "in which": "an atom of N moves 2.88 Å", "top, eV": 4.45}, {"from": "A", "to": "A", "in which": "the guest moves 2.82 Å", "top, eV": 3.73}]}, "notes_on_the_results": {"doubts": ["In r²SCAN the guest and a vacancy on the N sites still attract by 0.33 eV when 5.09 Å apart. If that comes from the cell's size, that site's solution, binding and activation energies are off by up to as much."]}, "run_times": ["r²SCAN relaxation of the perfect supercell, in our DFT code (128 atoms): 56 s on 16 vCPUs (AMD EPYC).", "r²SCAN single points at the full cutoff, on the fine mesh with a search for lower electronic states, and on the coarse mesh, in our DFT code, 9 runs (127 to 128 atoms): 532 to 2,747 s each on 16 vCPUs (AMD EPYC, Intel Xeon).", "single points in PBEsol, RPBE, optB86b-vdW, in our DFT code, 4 runs (127 to 128 atoms): 117 to 3,849 s each on 8 vCPUs (AMD EPYC).", "relaxations of a reference crystal or molecule in each functional, in our DFT code, 8 runs (1 to 8 atoms): 5 to 23 s each on 8 vCPUs (AMD EPYC).", "a search for forms and paths with the learned potential PET-OMat-S 1.0, which only proposes structures (127 atoms): 304 s on 8 vCPUs (Intel Xeon).", "a stretch of the search for the lowest path, which is many r²SCAN relaxations and elastic bands, in our DFT code, 2 runs (127 atoms): 2,670 to 4,419 s each on 16 vCPUs (AMD EPYC, Intel Xeon).", "a search for single sites' forms with the learned potential PET-OMat-S 1.0, which only proposes structures, 2 runs (127 to 128 atoms): 75 to 379 s each on 4 vCPUs (AMD EPYC).", "r²SCAN relaxations of one site, in our DFT code, 2 runs (127 to 128 atoms): 54 to 84 s each on 8 vCPUs (AMD EPYC)."]}